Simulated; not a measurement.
{"material": "amorphous Ta₃₃Ti₂₈Te₃₉ oxide", "family": "optical oxide films and glasses", "design": {"base": "Ta", "second": "Ti", "second_percent": 28, "third": "Te", "third_percent": 39, "fourth": null, "fourth_percent": 0}, "nominal_atomic_percent": {"O": 68.4, "Ta": 10.43, "Te": 12.32, "Ti": 8.85}, "method": "One cell of this glass, which learned potentials quenched from the melt and DFT then relaxed. One cell's values scatter about the glass's. Springs kept the hot anions from pairing. So fast a quench leaves more disorder than a real glass has, and the composition may really crystallise or unmix. VASP then calculated the cells in r²SCAN+rVV10 at one k-point, without spin. A cell counts as relaxed if no force is over 0.15 eV/Å. A learned potential proposes how the ions follow a strain or a field, and directions in which it slides are pinned. That can leave one cell's modulus a fifth too high. The moduli are Voigt's averages, an upper bound. Neighbours are counted within 1.32 times the cation's usual distance to its three nearest anions, and their means are over the cations. The mean bond length averages each kind of bond's median. The formation energy is from the elements' crystals and molecules, whose runs had their own cutoff and k-meshes, with no correction. The electrons' responses are plain r²SCAN's. The spectrum is of independent electrons on a finer mesh, with the empty bands raised by HSE06's shift. Tauc's line is fitted where α is 30,000 to 200,000 per cm, and no gap is given where it ends well below the cells' lowest transitions. The index is at 633 nm, from ε∞ in a finite field, with that spectrum's dispersion.", "check_against_measurements": {"summary": "Against measurements on dense films and bulk glasses of oxides and oxynitrides, this method's mean error, and its root-mean-square error in a change, were: density 1% low and 5% (45 cases); Young's modulus 18% low and 21% (29 cases); index 1% high and 3% (34 cases); dielectric constant κ 3% low and 37% (76 cases); Tauc gap 13% low and 23% (31 cases, and 1 with no value). Over amorphous materials of all sorts, they were 1% high and 2% for 50 bond lengths, and 1% high and 13% for 53 coordination numbers. No formation energy or thermal conductivity was compared.", "properties": {"density": {"bar": "met", "least_change_taken_as_resolved": "12%"}, "Young's modulus": {"bar": "missed, with an error in a change of 21% (23% among films), against a bar of 11% and 64% for predicting no change", "least_change_taken_as_resolved": "26%"}, "refractive index": {"bar": "missed, with an error in a change of 4.1% among films, against a bar of 3.5% and 19% for predicting no change", "least_change_taken_as_resolved": "7%"}, "dielectric constant κ": {"bar": "missed, with an error in a change of 37% (45% among films), against a bar of 15% and 90% for predicting no change", "least_change_taken_as_resolved": "57%"}, "Tauc gap": {"bar": "missed, with an error in a change of 23%, against a bar of 9% and 39% for predicting no change", "least_change_taken_as_resolved": "26%"}, "mean bond length": {"bar": "missed, with an error in a change of 2.7% among films, against a bar of 2% and 22% for predicting no change", "least_change_taken_as_resolved": "4%"}, "mean coordination number": {"bar": "missed, with an error in a change of 13% (15% among films), against a bar of 10% and 69% for predicting no change", "least_change_taken_as_resolved": "17%"}}}, "atoms_in_the_cell": {"O": 67, "Ta": 10, "Te": 12, "Ti": 9}, "density_g_per_cm3": 5.913, "youngs_modulus_gpa": 74.032, "mean_coordination": 4.903, "mean_bond_length_angstrom": 1.955, "formation_energy_ev_per_atom": -2.375, "bulk_modulus_gpa": 49.612, "shear_modulus_gpa": 29.582, "failures": [], "structure_from_the_learned_potential": {"cubic_cell_side_angstrom": 11.028, "positions_angstrom": {"O": [[6.654, 6.153, 8.103], [8.645, 3.868, 8.245], [10.182, 5.316, 5.031], [9.793, 9.486, 2.6], [7.184, 8.793, 1.3], [2.757, 8.328, 6.094], [10.657, 3.915, 9.674], [8.351, 0.08, 7.367], [9.574, 6.888, 2.318], [8.951, 5.458, 0.053], [2.616, 7.757, 10.761], [9.918, 7.881, 4.729], [7.781, 8.012, 6.375], [1.878, 5.494, 8.823], [1.372, 6.839, 4.057], [6.531, 2.202, 7.343], [2.292, 10.659, 10.225], [10.593, 6.872, 9.414], [4.362, 2.256, 6.202], [1.091, 9.575, 3.707], [2.755, 5.861, 6.029], [9.112, 2.715, 0.572], [5.241, 10.487, 2.452], [3.672, 10.18, 7.928], [6.585, 3.779, 4.663], [1.426, 8.533, 8.576], [5.218, 3.581, 1.875], [8.328, 2.594, 5.895], [3.253, 8.11, 2.729], [1.51, 1.345, 3.231], [7.214, 9.247, 8.86], [4.552, 6.218, 1.103], [10.392, 1.634, 7.475], [4.694, 4.226, 8.221], [7.345, 9.306, 3.946], [7.432, 0.922, 4.261], [9.482, 0.927, 2.527], [4.358, 5.907, 3.83], [3.748, 7.461, 8.482], [6.758, 4.314, 10.212], [10.184, 2.895, 4.301], [8.033, 5.698, 5.887], [2.147, 1.948, 8.195], [5.846, 10.856, 6.209], [8.07, 1.888, 9.599], [2.204, 5.131, 1.634], [0.854, 7.597, 1.513], [2.709, 2.359, 10.915], [4.736, 8.554, 4.661], [9.78, 10.621, 5.283], [9.95, 8.598, 7.228], [7.11, 1.677, 1.603], [10.296, 10.259, 9.263], [6.581, 11.0, 10.73], [9.158, 8.397, 10.93], [5.511, 8.489, 7.037], [6.985, 6.175, 2.244], [4.753, 9.138, 10.448], [8.527, 4.057, 2.89], [0.476, 3.262, 1.684], [0.377, 6.562, 6.74], [6.739, 7.064, 10.544], [0.978, 10.861, 6.913], [1.735, 4.008, 4.12], [3.193, 10.879, 4.922], [5.006, 1.763, 3.76], [0.834, 3.814, 6.682]], "Ta": [[6.256, 2.026, 5.273], [9.854, 2.747, 2.457], [10.227, 10.404, 7.279], [2.73, 6.957, 1.362], [8.275, 6.956, 0.993], [8.648, 4.128, 4.792], [10.958, 8.052, 3.108], [2.171, 7.022, 7.57], [4.205, 9.791, 6.165], [8.768, 10.608, 3.785]], "Te": [[8.209, 0.829, 0.174], [5.838, 8.773, 2.864], [1.068, 1.873, 6.536], [5.588, 5.7, 9.675], [1.496, 1.34, 10.002], [4.71, 2.386, 8.064], [6.316, 6.752, 6.335], [10.926, 8.672, 10.199], [2.442, 10.744, 3.169], [2.232, 3.356, 2.441], [0.587, 5.405, 10.2], [5.222, 1.613, 1.882]], "Ti": [[7.108, 9.655, 7.172], [8.492, 2.176, 7.71], [3.214, 9.106, 9.412], [5.393, 5.323, 2.442], [8.629, 3.893, 10.102], [6.495, 9.105, 10.537], [9.629, 6.991, 6.168], [1.032, 5.131, 5.456], [3.155, 7.197, 4.535]]}}, "structure_relaxed_by_dft": {"cubic_cell_side_angstrom": 11.08, "positions_angstrom": {"O": [[6.722, 6.242, 8.188], [8.658, 3.868, 8.278], [10.228, 5.347, 5.059], [9.862, 9.54, 2.6], [7.218, 8.816, 1.309], [2.788, 8.35, 6.129], [10.665, 4.013, 9.696], [8.394, 0.058, 7.409], [9.627, 6.943, 2.32], [8.961, 5.506, 0.057], [2.652, 7.78, 10.819], [9.93, 7.912, 4.724], [7.81, 8.016, 6.4], [1.85, 5.532, 8.854], [1.369, 6.901, 4.092], [6.573, 2.175, 7.371], [2.32, 10.709, 10.247], [10.647, 6.937, 9.467], [4.411, 2.257, 6.234], [1.095, 9.629, 3.724], [2.747, 5.887, 6.042], [9.146, 2.761, 0.577], [5.304, 10.554, 2.448], [3.704, 10.192, 7.967], [6.642, 3.783, 4.702], [1.461, 8.557, 8.613], [5.277, 3.593, 1.912], [8.383, 2.599, 5.933], [3.25, 8.141, 2.738], [1.517, 1.345, 3.278], [7.217, 9.268, 8.875], [4.578, 6.227, 1.126], [10.437, 1.636, 7.516], [4.816, 4.274, 8.166], [7.38, 9.359, 3.953], [7.499, 0.917, 4.298], [9.508, 0.929, 2.533], [4.373, 5.942, 3.842], [3.777, 7.476, 8.512], [6.792, 4.341, 10.235], [10.222, 2.915, 4.315], [8.08, 5.711, 5.942], [2.124, 1.971, 8.276], [5.876, 10.886, 6.242], [8.094, 1.919, 9.657], [2.196, 5.14, 1.631], [0.862, 7.61, 1.532], [2.667, 2.328, 11.02], [4.726, 8.614, 4.657], [9.848, 10.669, 5.306], [9.998, 8.637, 7.216], [7.144, 1.688, 1.583], [10.307, 10.252, 9.287], [6.653, 11.043, 10.773], [9.171, 8.438, 10.966], [5.551, 8.513, 7.027], [7.013, 6.212, 2.269], [4.793, 9.174, 10.481], [8.552, 4.085, 2.921], [0.46, 3.273, 1.713], [0.381, 6.6, 6.755], [6.757, 7.095, 10.614], [0.984, 10.926, 6.997], [1.692, 4.056, 4.113], [3.177, 10.917, 4.973], [5.063, 1.751, 3.776], [0.828, 3.83, 6.715]], "Ta": [[6.313, 2.022, 5.293], [9.873, 2.76, 2.469], [10.276, 10.444, 7.291], [2.746, 6.977, 1.37], [8.291, 6.995, 1.029], [8.698, 4.143, 4.824], [11.026, 8.085, 3.129], [2.179, 7.056, 7.598], [4.23, 9.828, 6.191], [8.834, 10.641, 3.795]], "Te": [[8.254, 0.851, 0.159], [5.869, 8.841, 2.877], [1.073, 1.885, 6.612], [5.643, 5.743, 9.727], [1.494, 1.311, 10.064], [4.775, 2.438, 8.078], [6.367, 6.752, 6.408], [10.924, 8.724, 10.277], [2.444, 10.808, 3.216], [2.209, 3.388, 2.457], [0.578, 5.469, 10.236], [5.267, 1.644, 1.898]], "Ti": [[7.149, 9.693, 7.189], [8.532, 2.182, 7.748], [3.228, 9.128, 9.438], [5.418, 5.346, 2.465], [8.681, 3.933, 10.161], [6.529, 9.146, 10.574], [9.674, 7.019, 6.175], [1.027, 5.148, 5.49], [3.172, 7.241, 4.551]]}}, "run_times": ["melt and quench on the learned potential PET-MAD-S 1.6 (with VASP's single points, to correct its pressure), 6 runs (98 to 102 atoms): 5,882 to 12,008 s each on 4 vCPUs (AMD EPYC).", "r²SCAN+rVV10 relaxation in VASP, 6 runs (98 to 102 atoms): 475 to 2,236 s each on 16 vCPUs (AMD EPYC, Intel Xeon).", "r²SCAN response to a field in VASP, 4 runs (98 atoms): 1,284 to 3,488 s each on 16 vCPUs (AMD EPYC, Intel Xeon).", "r²SCAN+rVV10 force constants in VASP, 4 runs (98 atoms): 560 to 815 s each on 16 vCPUs (AMD EPYC).", "r²SCAN+rVV10 elastic constants in VASP, 6 runs (98 to 102 atoms): 814 to 1,244 s each on 16 vCPUs (AMD EPYC, Intel Xeon).", "HSE06 levels in VASP, 4 runs (98 atoms): 233 to 327 s each on 16 vCPUs (AMD EPYC, Intel Xeon).", "r²SCAN optical spectrum in VASP, 4 runs (98 atoms): 548 to 748 s each on 16 vCPUs (AMD EPYC, Intel Xeon)."]}